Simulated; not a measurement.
{"formula": "Fe9ZnSi2", "space_group": "I4/mmm", "property": "magnetocrystalline anisotropy and orbital moments", "method": {"name": "r²SCAN with spin–orbit coupling, in the projected form, by second variation, summed by tetrahedra, without the spins' canting", "program": "dft", "known_error": "On 20 ferromagnetic metals in our tests, given their measured structures and orders, it had the measured easy direction for 16 and the anisotropy constant within a factor of two for 10, but another order can reverse its sign. r²SCAN has no unique form for spins that can tilt. On 60 random magnets with small cells, in the DFT code but with smearing, older PAW data and coarser k-meshes, the spin–orbit part in its multicollinear form, which we trust less, differed from the projected form's by a median of 21%, and had the other sign for 6."}, "notes": ["The anisotropy field is 2K/M, the magnetic hardness is √(K/μ₀M²), and the bound on the energy product is for a coercivity as large as that field.", "The anisotropy is for 0 K, and includes the dipolar energy. We haven't tested the orbital moments against measurements.", "An element's sites are numbered as they come in the structure.", "The remaining notes are on the crystal's structure and ground state.", "r²SCAN puts the magnetic metals Cr, Fe and Co too low in energy beside many of their compounds, so one that has been made can seem unstable, most of all where that element is among its competing phases.", "r²SCAN can give a metal moments that are too large, or that the real one lacks, and can choose the wrong order."], "values": {"anisotropy_constant_MJ_per_m3": 1.14, "anisotropy_energy_meV_per_magnetic_atom": 0.11, "easy_axis": "c", "direction_is_clear_of_the_k_point_error": true, "anisotropy_field_T": 1.6, "magnetic_hardness_parameter": 0.66, "bound_on_the_energy_product_kJ_per_m3": 655, "spin_magnetisation_T": 1.81, "orbital_moments_μB": {"spins along c": {"Fe1": 0.053, "Fe2": 0.063, "Fe3": 0.045, "Fe4": 0.068, "Zn": -0.002, "Si": -0.002}, "spins along a": {"Fe1": 0.045, "Fe2": 0.05, "Fe3": 0.042, "Fe4": 0.053, "Zn": -0.002, "Si": -0.003}}}, "structure": {"cell": {"a": 3.828, "c": 18.911}, "sites": [["Fe", "2a", 0, 0, 0], ["Fe", "4d", 0, 0.5, 0.25], ["Fe", "4e", 0, 0, 0.329], ["Fe", "8g", 0, 0.5, 0.0871], ["Zn", "2b", 0, 0, 0.5], ["Si", "4e", 0, 0, 0.1703]], "relaxed_in": "r²SCAN", "starting_structure": "a calculated one, made by putting other elements into a structure from the Materials Project or the Crystallography Open Database and relaxing it with the learned potential PET-OMat"}, "ground_state": {"method": "r²SCAN", "program": "dft", "energy_above_hull_meV_per_atom": 36, "magnetic_order": "ferromagnetic"}, "notes_on_the_results": {"notes": ["Spin–orbit coupling is added to the collinear state by second variation. In r²SCAN the spin moments within atomic spheres are Fe1 2.65, Fe2 2.16, Fe3 2.64, Fe4 2.62, Zn −0.08, Si −0.10 μB.", "The easy axis is c. Spins at right angles to it, along a, cost 0.110 meV per magnetic atom more, so K = 1.14 MJ/m³, to within about 0.04 from the k-points and how they are summed.", "In meV per magnetic atom, the energy along a less that along c is made of +0.103 from spin–orbit coupling in second variation with smearing, +0.007 from removing the smearing and +0.000 from the dipolar fields between the atoms (without a sample's shape). Half the change in each element's spin–orbit energy is Fe +0.103, Zn −0.002, Si −0.001. That splits what two elements cause together equally between them, and would add up to the first part if second order were exact.", "Orbital moments are means over a site's atoms, projected on orthogonalised (Löwdin) atomic orbitals, in second variation, and positive where parallel to the atom's spin.", "The dipolar part is summed over the spin density of the run without spin–orbit coupling. It leaves out each atom's field on itself, taking an atom to be all the points that lie nearest to it.", "In its projected form, r²SCAN sees the spin density only along the direction that is being tested, so a tilt of the spins away from that direction has no exchange field. Symmetry lets the spins cant when they lie along some of these directions. The projected form leaves out the energy of that canting, which can exceed the whole anisotropy, and reverse its sign.", "The finest k-mesh has 2,304 points. The directions' energies are summed on it by tetrahedra, which have no smearing but converge more slowly with the k-mesh. The density, the spin and orbital moments and the elements' shares have a Gaussian smearing of 0.1 eV. The PAW data and the cutoff, of 561 eV, are the defaults of the DFT code."]}, "run_times": {"this_property": ["r²SCAN single point (12 atoms, 288 k-points, spin-polarised): 30 s on 4 vCPUs (Intel Xeon).", "NumPy and SciPy, dipolar sum over the spin density: 8 s on 4 vCPUs (Intel Xeon).", "r²SCAN single point with force-theorem magnetic anisotropy, continued from the converged state (12 atoms, 288 k-points, 2,304-point k-mesh for the non-self-consistent bands, spin-polarised): 4.4 min on 4 vCPUs (Intel Xeon).", "Together these used 20 vCPU-minutes."]}}